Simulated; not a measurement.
{"formula": "Dy4Sb3", "space_group": "I-43d", "property": "phonon-limited electrical resistivity", "method": {"name": "Harmonic phonons and their coupling to the electrons by linear response in r²SCAN, without spin–orbit coupling, and then the Boltzmann equation, whose result our own script scales to the converged plasma energy", "program": "our DFT code", "known_error": "In our tests it gave 0.35 to 1.6 times the measured resistivities of 37 compounds, and typically 0.85 times, but no crystal in those tests has 4f moments."}, "notes": ["The mesh of phonons stands for a supercell 16 Å wide. The electrons' smearing of 0.4 eV, with which the phonons were calculated, can hide a weak charge-density wave. For the sums over the Fermi surface, the phonons and their coupling were interpolated onto a much denser mesh.", "The 4f moments of Dy, which would scatter the carriers too, are left out.", "In our tests on 20 superconductors, λ in r²SCAN was typically 1.5 times the value inferred from experiment.", "The remaining notes are on the crystal's structure and ground state.", "Dy is calculated as trivalent, with its 4f electrons held in the core, so their moment and levels are left out. Its PAW file is pslibrary's, regenerated with an added f projector that was set by agreement with VASP.", "The ground state's values with spin–orbit coupling are our DFT code's without it, plus the changes that VASP finds in r²SCAN, since our DFT code can't add it with our PAW files that hold 4f electrons in the core."], "caution": "Some of these results are doubtful; see the notes after them.", "structure": {"cell": {"a": 9.115}, "sites": [["Dy", "16c", 0.0721, 0.0721, 0.0721], ["Sb", "12a", 0.375, 0, 0.25]], "relaxed_in": "r²SCAN+rVV10", "starting_structure": "a calculated one from the Materials Project"}, "values": {"resistivity_300K_microohm_cm": 120, "resistivity_rise_300K_percent_per_K": 0.34, "resistivity_77K_microohm_cm": 26, "resistivity_of_8nm_wire_along_best_of_three_axes_300K_microohm_cm": 140, "current_weighted_mean_free_path_300K_nm": 2.0, "drude_lifetime_300K_fs": 6.9, "electronic_thermal_conductivity_by_wiedemann_franz_300K_W_per_m_K": 6.0, "plasma_energy_eV": 2.4, "root_mean_square_fermi_speed_1e6_m_per_s": 0.25, "states_of_both_spins_at_fermi_level_per_eV_per_atom": 0.95, "electron_phonon_coupling_lambda": 0.57, "transport_electron_phonon_coupling": 0.6, "phonon_energy_below_which_half_of_the_transport_coupling_lies_meV": 9.7, "phonon_energy_below_which_half_of_the_resistivity_at_77K_lies_meV": 8.9}, "ground_state": {"method": "r²SCAN+rVV10", "program": "our DFT code", "energy_above_hull_meV_per_atom": 36, "magnetic_order_without_4f_moments": "none"}, "notes_on_the_results": {"notes": ["The values aren't for the structure given, but for the one to which it relaxes again in r²SCAN without dispersion forces, where its volume is 1.4% larger.", "In μΩ cm, the resistivity is 1207 times the transport coupling, λ_tr, over the square of the plasma energy in eV, times 0.98 for how fully 300 K excites the phonons, and times 0.99 for the rest: the current favours the states that scatter least, and the bands change within kT of the Fermi level. The rise with temperature and the value at 77 K are by Ziman's formula, which at 77 K lay 10 to 80% above the full Boltzmann equation in our tests.", "The mean free path is so short that a real crystal's resistivity would begin to saturate, below the value given. The wire is a square one along an edge of the cubic cell, whose walls scatter every electron diffusely. Wires in other directions may differ: in our two tests on cubic metals, they gave up to 7% more in NiAl, and about twice as much in ReO₃.", "The mean free path isn't scaled to the converged plasma energy, and its convergence with the mesh for the Fermi surface wasn't checked. With an eighth of the points on the mesh for the Fermi surface, the resistivity comes out 2% lower, and the wire's differs by 2%. The full mesh's density of states is within 3% of the converged one. The phonons' own mesh wasn't refined."]}, "run_times": {"this_property": ["Our DFT code, r²SCAN single point, 2 runs (14 atoms): 11 s (3×3×3 k-mesh) and 36 s (7×7×7 k-mesh) on 4 vCPUs (Intel Xeon).", "Our DFT code, r²SCAN relaxation (14 atoms, 5×5×5 k-mesh, 5 steps): 19 s on 16 vCPUs (Intel Xeon).", "Our DFT code, r²SCAN DFPT electron–phonon coupling with its ground state, Boltzmann resistivity and Eliashberg equations (14 atoms, 4×4×4 k-mesh, 2×2×2 q-mesh, 12×12×12 fine k- and q-mesh): 13 min on 60 vCPUs (Intel Xeon).", "Together these used 13 vCPU-hours."]}}